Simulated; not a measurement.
{"formula": "K2LaPuO6", "space_group": "Fm-3m", "property": "magnetic ground state among collinear orders", "method": {"name": "r²SCAN+U (U = 1 eV on Pu)", "program": "dft", "known_error": "Our tests don't give its error for the magnetic order of a compound of Np or Pu, and it can choose the wrong order, or give one to a crystal that really has none."}, "notes": ["The moments are spins alone, and a site's is that within a sphere whose radius is about 0.4 of its atom's shortest bond.", "The values with spin–orbit coupling rest on a further run, with no atom moved and the spins started along c. All the others leave it out. A small change in an actinide's spin doesn't show that the coupling matters little.", "The moments on plutonium are the spins alone, without the orbital moment, which opposes the spin and is usually as large or larger. The real moments on plutonium, and their order, may be quite different, or they may vanish.", "With spin–orbit coupling a gap in r²SCAN+U is usually too narrow, so it needn't be nearer the real one than the gap without."], "caution": "Some of these results are doubtful; see the notes after them.", "values": {"magnetic_order": "antiferromagnetic", "kind_of_order_is_decided_in_this_method": true, "net_moment_μB_per_formula_unit": 0.0, "site_moments_μB": {"Pu": [1.26, -1.26], "O": [0.08, -0.08]}, "with_spin_orbit": {"sizes_of_spin_moments_μB": {"Pu": 1.15}}, "without_it_on_the_same_k_points": {"sizes_of_spin_moments_μB": {"Pu": 1.26}}, "list_of_orders": [{"order": "the ground state's order (spins opposed in half of the Pu–Pu pairs at 6.18 Å)", "energy_meV_per_magnetic_atom": -4.6}, {"order": "spins opposed in 2/3 of the Pu–Pu pairs at 6.18 Å", "energy_meV_per_magnetic_atom": -0.1}, {"order": "parallel spins", "energy_meV_per_magnetic_atom": 0}, {"order": "no moments", "energy_meV_per_magnetic_atom": 958}]}, "structure": {"cell": {"a": 8.746}, "sites": [["K", "8c", 0.25, 0.25, 0.25], ["La", "4a", 0, 0, 0], ["Pu", "4b", 0.5, 0.5, 0.5], ["O", "24e", 0.2712, 0, 0]], "relaxed_in": "r²SCAN+U (U = 1 eV on Pu)", "starting_structure": "a calculated one from the Alexandria database"}, "ground_state": {"method": "r²SCAN+U", "program": "dft", "energy_above_hull_meV_per_atom": 13}, "notes_on_the_results": {"notes": ["By their coarse meshes of k-points, the list's energies can be several meV off.", "Spins are opposed in half of the Pu–Pu pairs at 6.18 Å and in all at 8.75 Å. The spins form alternating (111) layers, 5.0 Å apart. With its spins parallel, the net moment is 1.00 μB per formula unit, which counts the spin outside the spheres too.", "This is the lowest state found from four collinear starts. The list's distances and energies, per Pu, are from rougher runs with fewer k-points, on the structure relaxed from parallel spins. With the full k-points, and relaxed only where that promised a gain, this state lies 4.6 meV per Pu below parallel spins. Relaxing this order promised next to no gain, so its structure is the one to which the parallel start relaxed. In the list, the state at +958 is a metal.", "The electrons with a U may settle in several states, and this is the lowest that a search found in this cell."]}}